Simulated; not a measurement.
{"step": "CHCHCHC* + O* → CCHCHC* + OH*", "face": "Rh(111)", "about": "Part of a network of reactions for the thermal atomic layer deposition of Rh on itself. The slab was cut from the crystal at rev-vdW-DF2's lattice (a = 3.811 Å), and is 6.6 Å thick, with its lowest 50% of atoms held. In rev-vdW-DF2's tests of this slab with Cl, CO and an adatom, a finer k-mesh than the energies' moved an energy of adsorption by up to 0.01 eV (0.6%), a wider cell (where the site was the same) by 0.04 eV (2.1%), and more held layers by 0.06 eV (3.0%), where the percentages are of those energies' mean size. The clean slab has no moment in rev-vdW-DF2, but r²SCAN+rVV10 has a magnetic state that is 3 meV an atom lower, which isn't used.", "method": "Plane-wave PAW DFT in our DFT code. rev-vdW-DF2 made the structures and vibrations, from starts that learned potentials proposed, and r²SCAN+rVV10, optB88-vdW and RPBE are single points on those structures. optB88-vdW is close kin to rev-vdW-DF2, so their agreement shows little, and RPBE has no dispersion, so it binds large fragments too weakly. A star marks what is adsorbed. Each fragment is alone in its cell on a clean face, where a film that grows is crowded and rough. Energies are electronic, with no zero-point energy unless they say so. The slab is Rh64, with its lowest 32 atoms held, in a cell of 1.01 nm² by 22.5 Å, with a dipole correction. Its k-mesh is 2×2 shifted for structures and 3×3 shifted for energies, which are extrapolated from a Gaussian smearing of 0.2 eV. Each energy had a search for lower electronic states. rev-vdW-DF2's also tested for a magnet, and the other methods have spin only where it found one. Wavenumbers are with the slab held still, so by the reduced mass the stretch of a bond to one of its atoms is too low, by up to about half where that atom is much the lighter. Reactants and products are each at their lowest found, and apart, from runs that aren't among those timed here. Atoms count as bonded within 1.22 times the sum of their covalent radii plus 0.1 Å, and hollows of different stacking aren't told apart.", "search": "The learned potential PET-MAD began 18 scans and 40 guesses with the bonds half made, and refined the lowest, which it also tried at 24 other places. Another learned potential climbed from 32 copies of the lowest tops. DFT tried 3 of the lowest paths, and a lower one may exist. Moves between sites and conformers are taken to be faster than the step. One calculator jumped between all these structures, which is the likely cause of any warning on its trajectory's energy.", "known_errors": ["Against 15 barriers of small molecules on Ru, Rh, Ir and NiAl, derived from measurements (three are those of functionals that match molecular beams, one of them RPBE), the mean absolute error was 0.41 eV (46% of the mean size) in rev-vdW-DF2, 0.50 (55%) in r²SCAN+rVV10, 0.35 (39%) in optB88-vdW and 0.16 (18%) in RPBE. On average rev-vdW-DF2 put the 7 from the gas 0.56 eV (77%) too low, the 5 splittings on the surface 0.29 eV (31%) too low and the 3 recombinations 0.28 eV (22%) too high. In rev-vdW-DF2, 29 differences between them of over 0.2 eV (0.87 on average) were 58% off, and 86% had the right sign. So rev-vdW-DF2 missed our pass mark (0.2 eV and 25%, with differences under 50% off and 85% right in sign). RPBE met it. Trends between faces are barely tested. No measured case had a halogen, a precursor or a large ligand, or was on Mo or a silicide.", "A random 162 steps were searched again on PET-MAD alone, about three times as hard and from another seed. In rev-vdW-DF2 its top was over 0.1 eV lower (about 14% of a typical barrier) in 24, and that much higher in 11. Only 10 of the lower ones were converged saddles that lead to the products, and those were at most 0.5 eV lower.", "As a test of the program alone, VASP made r²SCAN+rVV10 single points on the same structures for 1099 steps of smaller fragments without spin. Its barriers differed from our DFT code's by a mean 0.004 eV (0.6% of their mean size), and by at most 0.03."], "outcome": "The top is a saddle that was converged on DFT's forces, with a negative curvature along its mode. DFT relaxations from its two sides gave the structures before and after it. Those could stop at 0.05 eV/Å, so either may be a shelf and no true minimum.", "top_above_the_reactants_eV": {"rev-vdW-DF2": 1.36, "r²SCAN+rVV10": 1.43, "optB88-vdW": 1.4, "RPBE": 1.38, "range": "0.07 eV, 5% of their mean size (0.07 eV without RPBE)"}, "reaction_energy_eV": {"rev-vdW-DF2": 0.04, "r²SCAN+rVV10": -0.03, "optB88-vdW": 0.05, "RPBE": 0.07, "range": "0.10 eV, of values near zero (0.08 eV without RPBE)", "signs": "too near zero to tell"}, "rates": {"about": "By transition-state theory, at kT/h over the highest in free energy of the top and the two sides, with no tunnelling, diffusion or count of equivalent paths. Where two fragments meet, a constant is per site, and is to be multiplied by both coverages. The adsorbate's atoms vibrate harmonically on a rigid slab, with imaginary modes and those under 50 cm⁻¹ raised to that, which understates the entropy of what is loosely bound.", "°C": [200, 300, 400], "forward": {"rev-vdW-DF2_zero_point_change_to_the_top_eV": -0.15, "rev-vdW-DF2_prefactor_over_the_top_at_300_°C_per_s": "1.2e+13", "log10_rate_constant_per_s": {"rev-vdW-DF2": [0.1, 2.4, 4.1], "r²SCAN+rVV10": [-0.7, 1.8, 3.5], "optB88-vdW": [-0.3, 2.1, 3.8], "RPBE": [-0.1, 2.2, 3.9], "range": [0.8, 0.6, 0.6], "range_without_RPBE": [0.8, 0.6, 0.6]}}, "backward": {"rev-vdW-DF2_zero_point_change_to_the_top_eV": -0.15, "rev-vdW-DF2_prefactor_over_the_top_at_300_°C_per_s": "5.1e+12", "log10_rate_constant_per_s": {"rev-vdW-DF2": [0.2, 2.4, 3.9], "r²SCAN+rVV10": [-1.3, 1.2, 2.9], "optB88-vdW": [-0.1, 2.1, 3.7], "RPBE": [0.3, 2.5, 4.0], "range": [1.6, 1.3, 1.1], "range_without_RPBE": [1.5, 1.2, 1.0]}}}, "in_rev-vdW-DF2": {"apart": {"CHCHCHC*": "C to 3 Rh (×2); C to 1 Rh (×2)", "O*": "O to 3 Rh", "CCHCHC*": "C to 3 Rh (×2); C to 1 Rh (×2)", "OH*": "O to 3 Rh"}, "along_the_path": {"before": {"eV_against_the_top_on_the_structures_mesh": -1.11, "parting_C6–H7_Å": 1.1, "forming_H7–O8_Å": 2.46, "bonded": "C to 3 Rh (×2); C to 1 Rh (×2); O to 3 Rh"}, "top": {"eV_against_the_top_on_the_structures_mesh": 0.0, "parting_C6–H7_Å": 1.42, "forming_H7–O8_Å": 1.3, "bonded": "C to 3 Rh (×2); C to 1 Rh (×2); H to 1 Rh; O to 3 Rh"}, "after": {"eV_against_the_top_on_the_structures_mesh": -1.13, "parting_C6–H7_Å": 2.83, "forming_H7–O8_Å": 0.98, "bonded": "C to 3 Rh (×2); C to 1 Rh (×2); O to 2 Rh"}}, "at_the_top": {"bonds_to_the_slab_Å": {"C1–Rh(s)": [1.95, 2.0, 2.04], "C2–Rh(s)": [2.25], "C4–Rh(s)": [2.26], "C6–Rh(s)": [2.0, 2.12, 2.15], "H7–Rh(s)": [2.01], "O8–Rh(s)": [2.01, 2.19, 2.2]}, "own_bonds_Å": {"C1–C2": 1.43, "C2–H3": 1.09, "C2–C4": 1.47, "C4–H5": 1.09, "C4–C6": 1.44}, "bader_charge_e": -1.17, "bader_charges_e": {"C1": -0.33, "C2": -0.05, "H3": 0.08, "C4": -0.05, "H5": 0.07, "C6": -0.44, "H7": 0.4, "O8": -0.85}, "work_function_eV": {"clean": 5.43, "with_it": 4.99}, "d_band_centre_of_the_bonded_atoms_when_clean_eV": -1.77, "largest_move_of_a_slab_atom_Å": 0.15, "wavenumbers_cm-1": "1710i 203 233 260 306 329 362 439 445 465 508 550 724 756 833 860 971 1094 1145 1220 1305 1337 3049 3065", "structure_Å": "C1 0.00 0.00 1.31; C2 1.13 0.00 2.17; H3 1.33 0.76 2.93; C4 1.85 -1.28 2.20; H5 2.59 -1.49 2.97; C6 1.21 -2.31 1.43; H7 0.55 -3.50 1.82; O8 -0.13 -4.55 1.47; Rh(s) -1.36 0.79 0.15; Rh(s) -0.08 -1.58 0.08; Rh(s) 1.42 0.81 0.09; Rh(s) 2.74 -1.54 0.14; Rh(s) 1.43 -3.91 0.06; Rh(s) 0.01 -6.23 0.06; Rh(s) -1.40 -3.89 0.06"}}, "run_times": ["a search for a fragment's poses with the learned potential PET-MAD (71 atoms): 316 s on 16 vCPUs (AMD EPYC).", "a search for a step's saddles with the learned potential PET-MAD (72 atoms): 1,636 s on 16 vCPUs (AMD EPYC).", "rev-vdW-DF2 search for a saddle and its ends in our DFT code, with the learned potential PET-MAD choosing the steps, 2 runs (72 atoms): 355 to 576 s each on 16 vCPUs (AMD EPYC).", "rev-vdW-DF2 relaxation of a slab in our DFT code (64 atoms): 27 s on 16 vCPUs (AMD EPYC).", "rev-vdW-DF2 single point on a slab in our DFT code, with a search for lower electronic states, 3 runs (64 to 72 atoms): 21 to 321 s each on 16 vCPUs (AMD EPYC).", "r²SCAN+rVV10 single point on a slab in our DFT code, with a search for lower electronic states, 2 runs (64 to 72 atoms): 103 to 169 s each on 16 vCPUs (AMD EPYC).", "optB88-vdW single point on a slab in our DFT code, with a search for lower electronic states, 2 runs (64 to 72 atoms): 43 to 78 s each on 16 vCPUs (AMD EPYC).", "RPBE single point on a slab in our DFT code, with a search for lower electronic states, 2 runs (64 to 72 atoms): 26 to 57 s each on 16 vCPUs (AMD EPYC).", "searches for saddles and their ends with a learned potential, and not DFT (72 atoms): 18 s on one shared H100.", "rev-vdW-DF2 force constants of an adsorbate by finite differences in our DFT code, 2 runs (72 atoms): 456 to 476 s each on 16 vCPUs (AMD EPYC)."]}